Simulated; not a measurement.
{"formula": "C7H5Cl2FN2O3", "space_group": "P-1", "property": "band gap", "method": {"name": "HSE06, without phonons or spin–orbit coupling, but for the values that name the coupling", "program": "dft", "known_error": "In our tests on crystals of molecules or rare-gas atoms, HSE06's gap was 2 to 4.6 eV narrower than our G₀W₀'s and 3.8 narrower than one measured band gap, though 0.3 above one edge of absorption."}, "notes": ["Coordinates of k are in the reciprocal axes of the conventional cell."], "values": {"band_gap_eV": 4.87, "gap_type": "direct", "valence_top_at": "zone-boundary point k = (0, 0, 0.5)", "conduction_bottom_at": "zone-boundary point k = (0, 0, 0.5)", "least_direct_gap_eV": 4.87, "band_gap_with_spin_orbit_eV": 4.87}, "structure": {"cell": {"a": 6.928, "b": 7.521, "c": 8.856, "alpha": 87.72, "beta": 80.5, "gamma": 72.69}, "sites": [["C", "2i", 0.0615, 0.2612, 0.3807], ["C", "2i", 0.1653, 0.4236, 0.1638], ["C", "2i", 0.1769, 0.5909, 0.0957], ["C", "2i", 0.2607, 0.1438, 0.4254], ["C", "2i", 0.2692, 0.592, 0.9424], ["C", "2i", 0.3207, 0.2631, 0.9459], ["C", "2i", 0.3412, 0.4184, 0.8651], ["H", "2i", 0.0079, 0.1798, 0.3066], ["H", "2i", 0.0513, 0.6998, 0.5155], ["H", "2i", 0.2526, 0.8653, 0.9359], ["H", "2i", 0.3924, 0.7399, 0.7769], ["H", "2i", 0.3745, 0.9287, 0.5387], ["O", "2i", 0.0772, 0.4305, 0.3116], ["O", "2i", 0.2402, -0.0014, 0.5053], ["O", "2i", 0.4223, 0.1829, 0.3928], ["N", "2i", 0.2363, 0.2612, 0.0898], ["N", "2i", 0.284, 0.75, 0.8707], ["Cl", "2i", 0.0788, 0.7982, 0.1966], ["Cl", "2i", 0.4461, 0.4064, 0.6745], ["F", "2i", 0.3924, 0.0975, 0.8743]], "relaxed_in": "r²SCAN+rVV10", "starting_structure": "a measured one from the Crystallography Open Database"}, "ground_state": {"method": "r²SCAN+rVV10", "program": "dft", "energy_above_hull_meV_per_atom": 223, "band_gap_eV": 3.91, "magnetic_order": "none"}, "notes_on_the_results": {"notes": ["The valence bands are as high at a point near k = (0.04, −0.21, 0.17), to within 0.01 eV.", "Spin–orbit coupling doesn't change the gap in r²SCAN on this structure, and so is taken not to change HSE06's."]}, "run_times": {"this_property": ["HSE06 single point with band energies (40 atoms, 18 k-points, bands at 7 k-points): 31 s on 16 vCPUs (AMD EPYC).", "r²SCAN single point, 2 runs (40 atoms): 6 s (24 k-points) and 16 s (100 k-points) on 16 vCPUs (AMD EPYC).", "r²SCAN single point with band energies, 2 runs (40 atoms, 24 k-points): 11 s (bands at 37 k-points) and 17 s (bands at 93 k-points) on 16 vCPUs (AMD EPYC).", "r²SCAN+SOC single point with band energies (40 atoms, 24 k-points, with a search for the band edges over many further k-points): 23 s on 16 vCPUs (AMD EPYC).", "Together these used 28 vCPU-minutes.", "Of these, the runs added for a study of the band edges with spin–orbit coupling (methods run: r²SCAN, r²SCAN+SOC) used 19 vCPU-minutes.", "A calculation may also rest on runs that weren't added for it."]}}